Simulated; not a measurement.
{"formula": "K3ScU2O9", "space_group": "P-3m1", "property": "refractive index and optical absorption", "method": {"name": "r²SCAN with spin–orbit coupling, by independent particles, with the shift that would give HSE06's gap without the coupling, and without excitons, local fields or phonons", "program": "dft", "known_error": "In our tests it missed 15 measured gaps of compounds of Tl, Pb or Bi by 0.4 eV on average, mostly too low, and eight refractive indices were 4% too high."}, "notes": ["Each transition is smeared by 0.1 eV, which limits how well an onset is placed.", "The remaining notes are on the crystal's structure and ground state.", "Where empty 5f levels set the gap, that in r²SCAN can be far narrower than a hybrid functional's, and we haven't tested it against measurement.", "With spin–orbit coupling a gap in r²SCAN is usually too narrow, so it needn't be nearer the real one than the gap without."], "caution": "Some of these results are doubtful; see the notes after them.", "values": {"refractive_index_at_long_wavelengths": 2.03, "electronic_permittivity": 4.12, "refractive_index_at_589_nm": 2.1, "refractive_index_at_589_nm_by_polarisation": {"across c": 2.09, "along c": 2.11}, "birefringence_at_long_wavelengths": 0.012, "birefringence_at_589_nm": 0.016, "abbe_number": 21, "onset_of_direct_absorption_at_1_per_μm_eV": 3.49, "onset_above_band_gap_eV": 0.13, "onset_of_direct_absorption_at_10_per_μm_eV": 4.34, "direct_absorption_at_589_nm_per_μm": 0, "efficiency_of_an_ideal_solar_cell_0.5_μm_thick_by_direct_absorption_percent": 1.2}, "structure": {"cell": {"a": 5.933, "c": 7.28}, "sites": [["K", "1a", 0, 0, 0], ["K", "2d", "1/3", "2/3", 0.3393], ["Sc", "1b", 0, 0, 0.5], ["U", "2d", "1/3", "2/3", 0.8234], ["O", "3e", 0.5, 0, 0], ["O", "6i", 0.169, 0.831, 0.6685]], "relaxed_in": "r²SCAN", "starting_structure": "a calculated one from the Alexandria database"}, "ground_state": {"method": "r²SCAN", "program": "dft", "energy_above_hull_meV_per_atom": 6, "magnetic_order": "none"}, "notes_on_the_results": {"notes": ["Every transition is moved up by 1.58 eV, which without the coupling would make the least direct gap 3.72 eV, as in HSE06. The coupling narrows r²SCAN's least direct gap by 0.27 eV, to 1.87 eV, which the shift makes 3.45 eV. It narrows r²SCAN's band gap by 0.28 eV, and the same change turns the 3.64 eV in HSE06 into 3.36 eV.", "The polarisations' onsets lie close together: their spread, from where one reaches 1 per μm to where all do, is 0.05 eV.", "Up to 10 eV, the mean ε₂, smoothed by 0.1 eV, has peaks of 3.6 at 5.8 eV, 3.7 at 6.4 eV, 4.5 at 8.3 eV and 3.6 at 9.5 eV.", "Without the coupling, by the same functional and shift, absorption would reach 1 per μm at 4.14 eV, which is 0.50 eV above its band gap of 3.64 eV; the index at 589 nm would be 2.10; the Abbe number would be 21.7; a film's efficiency would be 0.0%.", "With an empty 5f shell, the real absorption can begin far under HSE06's gap. UO₃'s begins about 1 eV under it (Wei et al., Chem. Sci. 16, 6744, 2025), and uranyl salts absorb from 2.5 eV (Skrodzki et al., Sci. Rep. 8, 11629, 2018), though our HSE06 gives UO₂F₂ a gap of 5.0 eV. r²SCAN misplaces the f levels of uranium, so the transitions from or to them are unreliable."]}, "run_times": {"this_property": ["r²SCAN single point (15 atoms, 4×4×4 k-mesh): 9 s on 4 vCPUs (Intel Xeon).", "HSE06 single point with band energies (15 atoms, 4×4×4 k-mesh, bands at 3 k-points): 41 s on 16 vCPUs (Intel Xeon).", "r²SCAN+SOC single point with band energies (15 atoms, 4×4×4 k-mesh, with a search for the band edges over many further k-points): 7 s on 16 vCPUs (AMD EPYC).", "r²SCAN+SOC single point with independent-particle optics (15 atoms, 100 k-points, 6,400-point k-mesh for the optics, 152 empty bands): 36 min on 32 vCPUs (Intel Xeon).", "r²SCAN single point with independent-particle optics (15 atoms, 100 k-points, 6,400-point k-mesh for the optics, 136 bands): 89 s on 16 vCPUs (Intel Xeon).", "r²SCAN single point with independent-particle optics (15 atoms, 100 k-points, 136 bands, k·p interpolation between the k-points): 54 s on 4 vCPUs (Intel Xeon).", "Together these used 20 vCPU-hours."]}}